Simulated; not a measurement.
{"formula": "K2CuUCl8", "space_group": "P2/m", "property": "refractive index and optical absorption", "method": {"name": "r²SCAN+U by independent particles, moved to HSE06's gap, without excitons, local fields, phonons or spin–orbit coupling", "program": "dft", "known_error": "We have no test on magnets, and in our tests on 54 other crystals with direct gaps over 1.2 eV, it missed the refractive index measured below the gap by 3% on average."}, "notes": ["Spin–orbit coupling, which is left out, splits a partly filled f shell, and may change the gap and this spectrum markedly.", "The onsets share the error of HSE06's gap. We have no test on such magnets, and in our tests on four magnetic dioxides of actinides HSE06 missed the measured gap by 0.3 eV on average.", "Coordinates of k are in the reciprocal axes of the conventional cell.", "The remaining notes are on the crystal's structure and ground state.", "r²SCAN binds monovalent Cu in halides too weakly against divalent Cu and the metal, by 0.3 to 0.5 eV for each Cu atom in our tests against measurement. So it makes the real CuCl, CuBr and CuI unstable, and halides with less Cu too stable.", "The ground state's moments on uranium are the spins alone, without the orbital moments that spin–orbit coupling brings. The real moments on uranium, and their order, may be quite different, or they may vanish.", "The ground state's two gaps alone don't show whether spin–orbit coupling has inverted the bands.", "In our tests on UO₂, CeO₂ and CeF₃, the gap in r²SCAN+U was about 1 to 3 eV too narrow (against the measured gaps in Chen and Kaltsoyannis, J. Phys. Chem. C 126, 11426, 2022; Lukens et al., Chemical Science, 2023; and Itoh et al., Journal of Luminescence, 2009).", "r²SCAN+U can choose the wrong magnetic order, or give one to a crystal that really has none."], "caution": "Some of these results are doubtful; see the notes after them.", "values": {"refractive_index_at_long_wavelengths": 2.01, "electronic_permittivity": 4.22, "refractive_index_at_589_nm": 1.41, "refractive_index_at_589_nm_by_polarisation": {"along b": 0.79, "at 38° from c": 1.7, "at 46° from a": 1.75}, "birefringence_at_long_wavelengths": 0.96, "birefringence_at_589_nm": 0.963, "abbe_number": null, "onset_of_direct_absorption_at_1_per_μm_eV": 1.19, "onset_above_band_gap_eV": 0.01, "onset_of_direct_absorption_at_10_per_μm_eV": 1.19, "direct_absorption_at_589_nm_per_μm": 0.2, "efficiency_of_an_ideal_solar_cell_0.5_μm_thick_by_direct_absorption_percent": 24.9}, "structure": {"cell": {"a": 6.448, "b": 9.509, "c": 6.425, "beta": 97.61}, "sites": [["K", "2i", 0, 0.2289, 0], ["Cu", "1g", 0.5, 0, 0.5], ["U", "1h", 0.5, 0.5, 0.5], ["Cl", "2m", 0.2223, 0, 0.2831], ["Cl", "2n", 0.148, 0.5, 0.2615], ["Cl", "4o", 0.3707, 0.3034, 0.7197]], "relaxed_in": "r²SCAN+U (U = 1 eV on uranium)", "starting_structure": "a calculated one from the Alexandria database"}, "ground_state": {"method": "r²SCAN+U", "program": "dft", "energy_above_hull_meV_per_atom": 76, "magnetic_order": "ferromagnetic", "kind_of_order_is_decided_in_this_method": false}, "notes_on_the_results": {"notes": ["Every transition is moved up by 0.97 eV, which makes the least direct gap 1.19 eV, as in HSE06. That is also its band gap, to within 0.02 eV.", "The transition across r²SCAN+U's least direct gap, at the zone-boundary point k = (0.5, 0, 0), is weak: its Kane energy 2|p|²/m is 0.10 eV, as a mean over polarisations. No transition at that point up to 3.0 eV higher has a mean Kane energy of 1 eV. But absorption is strong just above that gap, so the transition across the least direct gap doesn't describe the edge.", "Some polarisation reaches 1 per μm at 1.19 eV, but from 2.19 to 2.60 eV none does, and only at 3.48 eV do they all. The first polarisation lies along b and the last at 34° from a, 90° apart. In between, the strongest absorption falls back to 0.04 per μm, at 3.04 eV.", "Up to 8 eV, the mean ε₂, smoothed by 0.1 eV, has 6 peaks, of which the lowest in energy and the most prominent are 9.3 at 1.2 eV, 1.3 at 4.5 eV, 1.4 at 5.7 eV and 1.6 at 6.1 eV.", "Light of 589 nm lies above the direct gap, so the index there is the real part of a complex one, which we haven't tested and which can change fast with the wavelength. The mean index rises by 0.1678 from 656 to 486 nm, for an Abbe number of 2.5, which doesn't count, since the crystal absorbs at or near those wavelengths.", "The mean indices, the absorption, its onsets and the efficiency are from n and k averaged over the three principal polarisations, whose permittivities are the eigenvalues of the complex tensor. The electronic permittivity is the mean of those eigenvalues in the static limit, and so needn't be the mean index squared. At 589 nm the three polarisations have indices of 0.79, 1.70 and 1.75, and coefficients 4πk/λ of 0.38, 0.11 and 0.11 per μm. The onsets that are given for single polarisations are for linear ones, which needn't be these. Where the polarisations differ much, a real film or powder can be far from their mean, depending on its grains' size and orientation.", "Sunlight (AM1.5G) offers 40.8 mA/cm² above the band gap of 1.18 eV, of which a film 500 nm thick on a mirror, with no reflection at its front, absorbs 30.7. With only the radiative loss of a perfect absorber with that gap, a film's efficiency would be 24.9%. That is as uncertain as the absorption near the edge.", "Part of the solar current comes from photon energies at which a polarisation has a negative ε₁, and a flat face would reflect over 90% of its light. Leaving those k out would lower the efficiency from 24.9 to 19.0%.", "The shift exceeds the gap that it corrects, so the strength of the absorption near the edge is uncertain. Where that absorption is strong, the index is uncertain too, even at long wavelengths. In a magnet one shift for all transitions is crude, and those within an ion's own shell, which colour many such crystals, are missing. With uranium, spin–orbit coupling could lower the edge by anything from almost nothing to about 1.2 eV, and no value from this spectrum is corrected for that. If p, d or f levels of uranium form a band edge, spin–orbit coupling mixes them, which can brighten a weak or forbidden transition, though not one that parity forbids, and can shrink the spread between polarisations. r²SCAN+U misplaces the f levels of uranium, so the transitions from or to them are unreliable.", "The remaining notes are on the crystal's structure and ground state.", "The magnetic order is undecided, since the lowest states are too close to rank with confidence."]}, "run_times": {"this_property": ["HSE06 single point with band energies, 2 runs (12 atoms, 24 k-points, bands at 4 k-points, spin-polarised): 4.9 to 6.6 min each on 16 vCPUs (Intel Xeon).", "PBEsol+U single point, 2 runs (12 atoms, 8 k-points, spin-polarised): 18 to 33 s each on 4 vCPUs (Intel Xeon).", "PBEsol+U search for the lowest filling of the orbitals (12 atoms, 8 k-points, spin-polarised, light settings): 3.1 min on 4 vCPUs (Intel Xeon).", "r²SCAN+U single point with independent-particle optics, 2 runs (12 atoms, 120 k-points, spin-polarised): 2.1 min (1 k-point for the optics, 29 empty bands) and 5.2 min (80 empty bands, k·p interpolation between the k-points) on 16 vCPUs.", "Together these used 5.3 vCPU-hours."]}}